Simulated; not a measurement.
{"material": "amorphous Zn₀.₈Ba₀.₂O₁ on 4H-SiC", "family": "amorphous insulators on GaN and silicon carbide", "design": {"channel": "4H-SiC", "host": "Zn", "guest": "Ba", "share": 0.2, "nitrogen": 0}, "what": "one cell of amorphous Zn₀.₈Ba₀.₂O₁", "formula": "Ba13Zn52O65", "method": "Quenched from the melt with the learned potential PET-MAD, which also gave the vibrations, and relaxed with its cell in r²SCAN (our DFT code). The gap with vibrations is from one snapshot, so its difference from the gap at rest is noisy. A gap is at Γ. It passes over one filled level for every 20 anions, and up to as many empty ones that are spread over fewer than ten atoms. The optical permittivity is from r²SCAN in VASP.", "check_against_measurements": {"summary": "Barriers for holes were compared with 18 photoemission values from three groups, mostly of simple oxides on GaN. A change of insulator within one group's values was 0.63 eV off, against 1.03 eV for predicting no change, but among the metal oxides alone it was hardly better than predicting no change. Barriers for electrons failed the same check (1.6 eV off, no better than no change), and oxynitrides, the interface's own dipole and the other properties are unchecked.", "properties": {"barrier for holes": {"bar": "missed, with an error in a change of 0.63 eV, where 0.5 was allowed and predicting no change gives 1.03", "least_change_taken_as_resolved": "0.65 eV"}}, "failed": {"barrier for electrons": "an error in a change of 1.63 eV, against a bar of 0.50 and 1.60 for predicting no change"}}, "known_limit": "Against 12 measured cases on GaN and SiC, ten of this method's conduction edges were within about 0.8 eV, as often high as low. MgO's was about 3 eV too low, and that of an oxide of Al and Ti 1.5 eV too high. So a change in the barrier for electrons between insulators was no better than predicting none.", "caveats": ["By our own rule, a cell is partly crystallised if its cations' strongest Bragg peak is over half a perfect crystal's. Glassy ones have 0.15 to 0.4 of it, and some lie between.", "The hybrid's gaps of these glasses can miss those of real films by about 2 eV either way. Silica's is 9.9 eV against a measured 8.9 (Afanas'ev and Stesmans, 2000), and MgO's barriers on GaN are 2.3 eV for holes and 0.1 for electrons, against a measured 1.2 and 2.8 (Supardan and colleagues, 2019)."], "quench_ps": 14.7, "partly_crystallised": false, "density_g_cm3": 5.27, "optical_permittivity_zz": 3.818, "gap_ev": {"r2scan": 1.7, "hse06": 2.845, "dielectric_dependent_pbe0": 3.68, "dielectric_dependent_pbe0_with_vibrations": 3.57}, "cations": {"Ba": {"anions_around": 5.769, "median_bond_angstrom": 2.724}, "Zn": {"anions_around": 3.788, "median_bond_angstrom": 1.963}}, "largest_force_left_ev_angstrom": 0.039, "structure_from_learned_potential": {"lattice_angstrom": [[12.539, 0.0, 0.0], [0.0, 12.539, 0.0], [0.0, 0.0, 12.539]], "sites_fractional": [["O", 0.0472, 0.1863, 0.9565], ["O", 0.1936, 0.359, 0.0438], ["Ba", 0.946, 0.7224, 0.0583], ["O", 0.5757, 0.0296, 0.98], ["O", 0.974, 0.8517, 0.2107], ["Zn", 0.725, 0.3369, 0.514], ["Zn", 0.3405, 0.3215, 0.9836], ["Zn", 0.3285, 0.74, 0.6019], ["O", 0.4536, 0.245, 0.3334], ["Ba", 0.5013, 0.8915, 0.3691], ["O", 0.9832, 0.3328, 0.19], ["Zn", 0.9019, 0.203, 0.8925], ["Zn", 0.3332, 0.0436, 0.0462], ["Zn", 0.9187, 0.4657, 0.1383], ["O", 0.8095, 0.2146, 0.5577], ["Ba", 0.1063, 0.8594, 0.5193], ["O", 0.6302, 0.9324, 0.7856], ["Zn", 0.7026, 0.295, 0.0597], ["Zn", 0.0444, 0.8553, 0.8028], ["O", 0.8112, 0.2034, 0.2835], ["Zn", 0.9017, 0.1875, 0.1551], ["Ba", 0.0275, 0.5559, 0.6046], ["Ba", 0.309, 0.7881, 0.052], ["Ba", 0.6347, 0.1188, 0.6754], ["O", 0.0309, 0.2096, 0.4208], ["O", 0.7556, 0.4291, 0.1375], ["Zn", 0.3399, 0.0191, 0.5968], ["O", 0.9902, 0.5145, 0.0103], ["O", 0.8338, 0.1076, 0.7829], ["Zn", 0.5424, 0.1776, 0.9789], ["Zn", 0.2749, 0.3609, 0.189], ["O", 0.5106, 0.5944, 0.0984], ["O", 0.8987, 0.0115, 0.3942], ["O", 0.6111, 0.6268, 0.3037], ["O", 0.1909, 0.9776, 0.0679], ["O", 0.4117, 0.1219, 0.7017], ["Zn", 0.4598, 0.206, 0.1871], ["O", 0.4855, 0.5162, 0.5226], ["Zn", 0.5088, 0.6418, 0.6126], ["Ba", 0.544, 0.4185, 0.2757], ["Zn", 0.3476, 0.0932, 0.8334], ["Zn", 0.87, 0.997, 0.6811], ["O", 0.6445, 0.0546, 0.3807], ["Zn", 0.8706, 0.1678, 0.4276], ["Zn", 0.9005, 0.7122, 0.7814], ["Zn", 0.7272, 0.5931, 0.1983], ["Zn", 0.1035, 0.9511, 0.1923], ["O", 0.433, 0.0447, 0.4796], ["O", 0.1483, 0.964, 0.3374], ["O", 0.9146, 0.3289, 0.8024], ["O", 0.6079, 0.2034, 0.1418], ["O", 0.955, 0.6926, 0.4414], ["O", 0.7389, 0.7147, 0.0992], ["Zn", 0.5397, 0.9779, 0.1168], ["Zn", 0.114, 0.0661, 0.6895], ["Zn", 0.5467, 0.4009, 0.601], ["O", 0.8238, 0.2051, 0.0249], ["Zn", 0.5173, 0.9137, 0.8828], ["O", 0.7398, 0.4261, 0.3887], ["O", 0.7575, 0.8222, 0.3546], ["Zn", 0.138, 0.509, 0.028], ["O", 0.188, 0.5256, 0.7578], ["Zn", 0.4607, 0.669, 0.2204], ["O", 0.4413, 0.3822, 0.7163], ["Zn", 0.5332, 0.1588, 0.4342], ["Zn", 0.8938, 0.2339, 0.6813], ["Zn", 0.6712, 0.8425, 0.6764], ["O", 0.0562, 0.4664, 0.4143], ["Zn", 0.167, 0.6662, 0.7986], ["Zn", 0.5301, 0.4047, 0.8504], ["O", 0.2387, 0.3095, 0.6002], ["Ba", 0.746, 0.6225, 0.4652], ["O", 0.3694, 0.9526, 0.9122], ["O", 0.1944, 0.0475, 0.8212], ["O", 0.7566, 0.9435, 0.5948], ["O", 0.0432, 0.2021, 0.6727], ["O", 0.557, 0.8362, 0.1633], ["O", 0.005, 0.0823, 0.1938], ["O", 0.0457, 0.7221, 0.7105], ["O", 0.3533, 0.7752, 0.2592], ["Zn", 0.7566, 0.9591, 0.4394], ["O", 0.6088, 0.5409, 0.8349], ["Zn", 0.3901, 0.5282, 0.0395], ["Zn", 0.2658, 0.8967, 0.8052], ["Zn", 0.2961, 0.6987, 0.3717], ["Zn", 0.8849, 0.9836, 0.2351], ["O", 0.3863, 0.4475, 0.9082], ["O", 0.2114, 0.3181, 0.3096], ["O", 0.6158, 0.301, 0.9246], ["O", 0.851, 0.5854, 0.7352], ["O", 0.6952, 0.4481, 0.6198], ["Ba", 0.8045, 0.4581, 0.8961], ["Zn", 0.795, 0.3531, 0.2743], ["O", 0.4157, 0.0549, 0.1746], ["Ba", 0.1241, 0.3262, 0.8045], ["O", 0.4087, 0.353, 0.1234], ["O", 0.888, 0.5902, 0.2302], ["Ba", 0.2858, 0.1211, 0.3584], ["O", 0.5029, 0.7657, 0.9338], ["O", 0.0121, 0.9504, 0.6874], ["O", 0.3981, 0.6448, 0.7248], ["Ba", 0.2763, 0.4551, 0.4604], ["Zn", 0.1276, 0.061, 0.9598], ["O", 0.2254, 0.6757, 0.5013], ["Zn", 0.4934, 0.6182, 0.4103], ["O", 0.9074, 0.8238, 0.8779], ["O", 0.1719, 0.7951, 0.8778], ["Zn", 0.5923, 0.7213, 0.0493], ["Zn", 0.0425, 0.0705, 0.3565], ["Zn", 0.3405, 0.4991, 0.7608], ["Zn", 0.9095, 0.7902, 0.3354], ["Zn", 0.6868, 0.1097, 0.2432], ["Zn", 0.1283, 0.2163, 0.5441], ["Zn", 0.0597, 0.3359, 0.3323], ["Zn", 0.07, 0.2751, 0.0767], ["Zn", 0.6994, 0.5685, 0.7098], ["Zn", 0.7086, 0.8331, 0.2077], ["O", 0.292, 0.8787, 0.6565], ["O", 0.7496, 0.9829, 0.1639], ["Zn", 0.3662, 0.2588, 0.6584], ["Ba", 0.7727, 0.9844, 0.9478], ["O", 0.4525, 0.7417, 0.4986], ["O", 0.3781, 0.176, 0.9626], ["O", 0.5807, 0.263, 0.5383], ["Zn", 0.5076, 0.6536, 0.8368], ["O", 0.2526, 0.5951, 0.0502], ["O", 0.1946, 0.0684, 0.5542], ["O", 0.6493, 0.7003, 0.6395], ["O", 0.3804, 0.5622, 0.3166], ["Zn", 0.9789, 0.5708, 0.3483]]}, "structure_after_r2scan": {"lattice_angstrom": [[12.87, -0.022, -0.076], [-0.022, 12.307, -0.052], [-0.076, -0.052, 12.385]], "sites_fractional": [["O", 0.0394, 0.1763, 0.964], ["O", 0.1695, 0.3587, 0.0223], ["Ba", 0.9237, 0.7279, 0.0303], ["O", 0.5688, 0.0493, 0.9771], ["O", 0.9682, 0.8451, 0.1925], ["Zn", 0.7474, 0.3509, 0.5316], ["Zn", 0.3129, 0.3221, 0.0066], ["Zn", 0.3283, 0.7464, 0.6074], ["O", 0.442, 0.2533, 0.331], ["Ba", 0.5179, 0.8829, 0.3662], ["O", 0.9787, 0.3435, 0.1966], ["Zn", 0.9092, 0.209, 0.8926], ["Zn", 0.326, 0.0455, 0.0402], ["Zn", 0.914, 0.4784, 0.1356], ["O", 0.8213, 0.2175, 0.5573], ["Ba", 0.0767, 0.8384, 0.5], ["O", 0.6266, 0.9565, 0.7808], ["Zn", 0.695, 0.2943, 0.073], ["Zn", 0.0449, 0.8411, 0.7879], ["O", 0.8154, 0.2119, 0.2896], ["Zn", 0.8939, 0.1863, 0.1542], ["Ba", 0.9819, 0.4985, 0.64], ["Ba", 0.3202, 0.7795, 0.0502], ["Ba", 0.6544, 0.1231, 0.6526], ["O", 0.0376, 0.2074, 0.4166], ["O", 0.7577, 0.4311, 0.152], ["Zn", 0.3479, 0.0211, 0.5894], ["O", 0.9832, 0.5304, 0.0125], ["O", 0.841, 0.1081, 0.7835], ["Zn", 0.5187, 0.1921, 0.9618], ["Zn", 0.3392, 0.3783, 0.2681], ["O", 0.4831, 0.6175, 0.076], ["O", 0.9056, 0.0101, 0.395], ["O", 0.6045, 0.611, 0.297], ["O", 0.1899, 0.9723, 0.0612], ["O", 0.4207, 0.1266, 0.6969], ["Zn", 0.461, 0.2163, 0.1792], ["O", 0.5653, 0.5283, 0.5314], ["Zn", 0.5107, 0.6502, 0.6199], ["Ba", 0.5902, 0.3906, 0.3168], ["Zn", 0.3464, 0.0958, 0.8231], ["Zn", 0.8787, 0.9756, 0.7037], ["O", 0.6515, 0.0523, 0.3942], ["Zn", 0.884, 0.1691, 0.4291], ["Zn", 0.8808, 0.718, 0.7603], ["Zn", 0.7229, 0.5923, 0.195], ["Zn", 0.0968, 0.9462, 0.1798], ["O", 0.4356, 0.0414, 0.4665], ["O", 0.1429, 0.954, 0.3272], ["O", 0.9308, 0.3353, 0.7959], ["O", 0.6117, 0.2129, 0.1712], ["O", 0.9369, 0.6922, 0.44], ["O", 0.7302, 0.7163, 0.0944], ["Zn", 0.5334, 0.9956, 0.1133], ["Zn", 0.1226, 0.0551, 0.6741], ["Zn", 0.5561, 0.39, 0.6069], ["O", 0.8215, 0.2216, 0.0216], ["Zn", 0.5133, 0.9317, 0.8737], ["O", 0.7974, 0.4467, 0.4156], ["O", 0.7604, 0.8244, 0.3417], ["Zn", 0.1285, 0.5119, 0.03], ["O", 0.1879, 0.514, 0.737], ["Zn", 0.4611, 0.6335, 0.2249], ["O", 0.4428, 0.3864, 0.7059], ["Zn", 0.5278, 0.1586, 0.4284], ["Zn", 0.9082, 0.2206, 0.6819], ["Zn", 0.6746, 0.8499, 0.6897], ["O", 0.0442, 0.4582, 0.4344], ["Zn", 0.1574, 0.653, 0.7837], ["Zn", 0.5167, 0.4082, 0.8554], ["O", 0.2399, 0.3127, 0.6031], ["Ba", 0.7356, 0.6554, 0.4669], ["O", 0.3674, 0.9574, 0.9093], ["O", 0.1958, 0.0538, 0.8154], ["O", 0.7695, 0.9324, 0.5989], ["O", 0.0517, 0.1943, 0.6653], ["O", 0.5635, 0.856, 0.16], ["O", 0.0024, 0.0851, 0.1897], ["O", 0.0261, 0.6953, 0.7109], ["O", 0.3718, 0.7584, 0.2586], ["Zn", 0.7701, 0.9549, 0.4423], ["O", 0.5958, 0.5417, 0.835], ["Zn", 0.3771, 0.5155, 0.0417], ["Zn", 0.2629, 0.8967, 0.8068], ["Zn", 0.307, 0.7223, 0.3804], ["Zn", 0.8902, 0.9773, 0.2372], ["O", 0.3731, 0.4347, 0.9045], ["O", 0.2175, 0.3229, 0.3255], ["O", 0.6072, 0.3102, 0.9364], ["O", 0.8279, 0.5824, 0.7423], ["O", 0.6999, 0.403, 0.6721], ["Ba", 0.7839, 0.4347, 0.8858], ["Zn", 0.8312, 0.3657, 0.2883], ["O", 0.4097, 0.0656, 0.1681], ["Ba", 0.1401, 0.309, 0.8077], ["O", 0.4039, 0.3616, 0.1285], ["O", 0.8792, 0.6011, 0.2373], ["Ba", 0.2835, 0.1134, 0.3461], ["O", 0.51, 0.7831, 0.9247], ["O", 0.0204, 0.9414, 0.6746], ["O", 0.396, 0.6428, 0.7211], ["Ba", 0.2399, 0.4771, 0.484], ["Zn", 0.1259, 0.0563, 0.9523], ["O", 0.2276, 0.6958, 0.4977], ["Zn", 0.4884, 0.5935, 0.4183], ["O", 0.892, 0.8484, 0.8399], ["O", 0.1689, 0.787, 0.862], ["Zn", 0.5845, 0.7326, 0.0499], ["Zn", 0.0469, 0.0673, 0.3515], ["Zn", 0.3366, 0.4964, 0.7607], ["Zn", 0.9028, 0.7584, 0.3038], ["Zn", 0.695, 0.1114, 0.2582], ["Zn", 0.137, 0.2165, 0.538], ["Zn", 0.0705, 0.339, 0.3319], ["Zn", 0.0633, 0.2747, 0.0839], ["Zn", 0.6824, 0.5579, 0.7064], ["Zn", 0.7116, 0.8464, 0.1949], ["O", 0.3117, 0.887, 0.6635], ["O", 0.7597, 0.997, 0.1626], ["Zn", 0.3653, 0.26, 0.6536], ["Ba", 0.7599, 0.0044, 0.9467], ["O", 0.4471, 0.7279, 0.4936], ["O", 0.3646, 0.1828, 0.9578], ["O", 0.6001, 0.2783, 0.504], ["Zn", 0.5041, 0.6599, 0.8398], ["O", 0.2464, 0.5926, 0.0507], ["O", 0.2071, 0.0703, 0.5448], ["O", 0.6479, 0.7063, 0.6542], ["O", 0.3913, 0.5197, 0.3262], ["Zn", 0.9445, 0.5486, 0.3743]]}, "run_times": ["r²SCAN and HSE06 on the channel's crystal in our DFT code (8 atoms): 8 s on 16 vCPUs (Intel Xeon).", "melt, quench and vibrations of the glass with PET-MAD, 6 runs (130 atoms): 1,523 to 2,144 s each on 4 vCPUs (AMD EPYC, Intel Xeon).", "r²SCAN relaxation of the glass in our DFT code, 6 runs (130 atoms): 283 to 1,526 s each on 16 vCPUs (Intel Xeon).", "levels of the glass in our DFT code, once with HSE06 and twice with dielectric-dependent PBE0, 6 runs (130 atoms): 725 to 3,055 s each on 16 vCPUs (Intel Xeon).", "melt and quench of the insulator on the channel with PET-MAD, 10 runs (300 atoms): 898 to 1,646 s each on 16 vCPUs (AMD EPYC, Intel Xeon).", "r²SCAN relaxation of the stack in our DFT code, 10 runs (396 atoms): 366 to 791 s each on 16 vCPUs (AMD EPYC, Intel Xeon)."]}